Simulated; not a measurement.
{"material": "amorphous B₅₈Si₄₂ at 2.279 g/cm³", "nominal_atomic_percent": {"B": 58.0, "Si": 42.0}, "how_its_cells_were_made": "Learned potentials (NEPs) cooled 6 melts of about 100 atoms (starting temperature 2200 to 2500 K) at 4.8 to 5.4 K/ps, at the stated density. Of several coolings of each, the amorphous one of lowest energy was annealed by the learned potential PET-MAD. The amorphous ones were 6 from NEP89. VASP, in r²SCAN+rVV10 without spin, then relaxed each glass's atoms at 0 K. Springs hindered gas molecules from forming while it was hot. The density is an input. So fast a quench leaves far more dangling bonds than a real film has, and the composition may really crystallise or unmix.", "cell": "Number 2 of 6. One cell's values scatter about the glass's.", "atoms_in_the_cell": {"B": 58, "Si": 42}, "structure": {"method": "A learned potential's quench, last relaxed in r²SCAN+rVV10 by our DFT code.", "cubic_cell_side_angstrom": 10.959, "positions_angstrom": {"B": [[2.21, 2.24, 2.2], [6.09, 9.48, 3.99], [7.29, 9.61, 0.54], [10.15, 2.32, 2.97], [5.5, 7.45, 1.89], [3.76, 2.78, 7.6], [4.68, 10.26, 3.3], [5.07, 1.55, 7.68], [8.98, 4.36, 7.25], [4.23, 4.65, 5.37], [0.78, 1.33, 2.66], [1.83, 3.23, 7.14], [10.87, 5.19, 2.76], [1.25, 1.63, 0.94], [5.43, 2.86, 2.89], [7.42, 1.74, 9.73], [6.16, 4.41, 2.37], [1.78, 2.45, 5.39], [4.84, 8.43, 3.32], [5.81, 4.86, 0.77], [8.86, 1.21, 8.97], [10.95, 2.8, 0.33], [5.54, 5.09, 6.38], [8.51, 2.91, 8.31], [6.3, 2.69, 10.5], [10.52, 1.44, 1.39], [0.55, 2.01, 6.43], [3.7, 2.66, 2.97], [3.19, 2.26, 4.54], [7.05, 3.5, 9.16], [9.5, 0.14, 7.45], [5.1, 0.23, 1.8], [10.61, 4.38, 1.11], [9.85, 1.47, 6.17], [1.66, 3.42, 0.86], [5.06, 5.81, 1.84], [3.21, 3.3, 5.99], [4.66, 2.58, 0.08], [6.88, 0.16, 1.45], [1.35, 5.08, 1.75], [9.58, 3.99, 2.68], [6.62, 7.95, 3.21], [9.52, 2.88, 1.36], [5.72, 10.34, 0.28], [2.51, 2.39, 8.72], [2.04, 0.69, 8.76], [5.98, 3.08, 1.22], [0.94, 2.08, 8.16], [6.04, 8.46, 0.23], [10.77, 3.81, 3.93], [7.18, 7.99, 1.49], [4.57, 1.87, 1.64], [1.32, 2.8, 3.68], [2.39, 3.89, 2.5], [1.33, 4.66, 3.64], [6.24, 0.05, 3.13], [8.44, 1.45, 7.28], [3.63, 1.09, 8.31]], "Si": [[10.4, 2.5, 9.37], [0.51, 10.52, 3.59], [3.5, 0.23, 4.71], [10.07, 3.5, 5.82], [6.58, 1.05, 6.47], [3.19, 7.85, 4.6], [2.04, 8.86, 0.76], [4.3, 10.68, 6.84], [10.03, 5.77, 8.29], [5.54, 3.75, 7.83], [8.74, 7.89, 8.44], [0.62, 0.12, 7.28], [5.39, 0.94, 9.85], [1.66, 6.54, 0.18], [7.76, 9.66, 2.73], [9.37, 10.12, 4.41], [10.17, 7.04, 3.04], [6.54, 1.72, 4.19], [4.54, 8.35, 6.69], [8.97, 9.24, 10.44], [2.32, 5.59, 5.24], [8.68, 9.44, 6.64], [3.03, 3.52, 10.3], [7.72, 1.96, 0.86], [1.18, 8.43, 2.95], [6.55, 7.37, 9.42], [1.72, 9.83, 5.42], [8.08, 6.85, 4.25], [7.82, 4.66, 3.45], [10.32, 5.82, 10.68], [4.88, 6.41, 8.01], [8.91, 1.55, 4.33], [7.54, 5.16, 5.91], [9.09, 7.42, 0.98], [4.31, 4.67, 3.32], [6.44, 9.55, 5.95], [1.52, 0.03, 10.61], [4.27, 9.19, 1.39], [2.93, 5.67, 9.26], [6.93, 5.2, 10.16], [10.17, 0.21, 10.68], [1.37, 5.3, 7.46]]}}, "density": {"method": "It's an input.", "g_per_cm3": 2.28}, "pressure": {"method": "The static pressure at that density, in r²SCAN+rVV10 by our DFT code.", "known_error": "It was within 1.5 GPa of VASP's in 19 films. It depends on the quench, and isn't a prediction of a deposited film's stress.", "gpa": -3.3}, "thermal_conductivity": {"method": "Calculated by the harmonic theory of Allen and Feldman, in r²SCAN+rVV10 without spin, by our plane-wave PAW DFT code. That relaxed the cell's atoms again at its volume, to 0.003 eV/Å, and found its force constants by perturbation theory, at 500 eV and the k-point (¼, ¼, ¼). They were interpolated to 4×4×4 wavevectors. The long-ranged forces of the Born charges are left out in this cell, where the filled and empty levels at that k-point, which may be a defect's, lie within 0.5 eV, and the levels there are smeared by 0.05 eV. A mode's diffusivity sums its couplings to the others by the heat flux, and we gave that sum's delta function a Gaussian's standard deviation of 1.5 meV, which is four spacings of the lower half of the modes. The modes have Bose–Einstein statistics, and the structure is frozen at every temperature. Anharmonicity, the long free paths of sound waves, any electrons' heat and a film's interfaces are left out.", "known_error": "It failed its check, and can read far too low. For 17 films of silicon nitride, silicon and carbon at room temperature, it gave a median 0.7 of the measured value, and 0.4 to 1.0 for eight in ten. It told them apart no better than one constant does. Hydrogenated silicon came out at a third of the measured value, and a bulk diamond-like carbon at under a tenth. Three carbon films read 0.8 to 1.5 at room temperature, and 0.4 to 0.9 at 100 K.", "cautions": ["Some of these results are doubtful; see the notes after them."], "at_300_k_w_per_m_k": 0.755, "along_x_y_and_z_at_300_k_w_per_m_k": [0.776, 0.667, 0.822], "by_temperature_w_per_m_k": {"100 K": 0.368, "150 K": 0.53, "200 K": 0.637, "250 K": 0.707, "300 K": 0.755, "400 K": 0.812, "500 K": 0.843, "600 K": 0.861}, "notes_on_the_results": {"cautions": ["In this cell, halving or doubling the Gaussian changes the value at 100 K by 16%."]}}, "run_times": ["r²SCAN+rVV10 relaxation, perturbation theory and Allen–Feldman sums in our DFT code (100 atoms): 488 s on 16 vCPUs (AMD EPYC)."]}